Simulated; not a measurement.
{"formula": "Ti4O7", "space_group": "P1", "property": "altermagnetism and spin splitting", "method": {"name": "r²SCAN+U (U = 1.4 eV on Ti)", "program": "dft", "known_error": "Its classing of a given order agreed with a second analysis for all 137 antiferromagnets in our tests, so it is as sure as the calculated order and structure."}, "notes": ["These values belong to the calculated collinear order, which may well not be the real one, and another order would have others.", "In the calculated order, spins are opposed in all of the Ti5–Ti7 pairs at 2.87 Å and in none of the Ti2–Ti5 pairs at 3.12 Å. An element's sites are numbered as they come in the structure. The real crystal's pattern can be another.", "The remaining notes are on the crystal's structure and ground state.", "r²SCAN+U can choose the wrong magnetic order, or give one to a crystal that really has none.", "A U can give moments to a compound with one d electron that really has none, as it does the metal SrVO₃, and VO₂, whose ions really pair.", "With a U, an order of the d orbitals can distort a crystal far more than it really does."], "caution": "The crystal's structure or ground state is in some doubt; see the notes after the results.", "values": {"is_altermagnet": false, "largest_spin_moment_within_a_sphere_μB": 0.61}, "structure": {"cell": {"a": 5.651, "b": 6.948, "c": 7.138, "alpha": 63.92, "beta": 71.25, "gamma": 75.47}, "sites": [["Ti", "1a", 0, 0, 0], ["Ti", "1a", 0.0019, 0.9982, 0.5052], ["Ti", "1a", 0.4323, 0.7323, 0.3201], ["Ti", "1a", 0.4498, 0.7482, 0.8139], ["Ti", "1a", 0.5157, 0.2787, 0.6556], ["Ti", "1a", 0.5365, 0.2651, 0.1543], ["Ti", "1a", 0.8978, 0.4734, 0.6713], ["Ti", "1a", 0.9143, 0.467, 0.1715], ["O", "1a", 0.0903, 0.701, 0.4903], ["O", "1a", 0.1259, 0.8873, 0.7602], ["O", "1a", 0.176, 0.2583, 0.7915], ["O", "1a", 0.2561, 0.4642, 0.0498], ["O", "1a", 0.3323, 0.8284, 0.0657], ["O", "1a", 0.3738, 0.0242, 0.3201], ["O", "1a", 0.5115, 0.4273, 0.3369], ["O", "1a", 0.5412, 0.5962, 0.6147], ["O", "1a", 0.6303, 0.9782, 0.6531], ["O", "1a", 0.6876, 0.2038, 0.8976], ["O", "1a", 0.7431, 0.5399, 0.9384], ["O", "1a", 0.802, 0.7434, 0.1792], ["O", "1a", 0.8828, 0.1532, 0.2176], ["O", "1a", 0.9146, 0.3208, 0.4752]], "relaxed_in": "r²SCAN+U (U = 1.4 eV on Ti)", "starting_structure": "a measured one from the Crystallography Open Database"}, "ground_state": {"method": "r²SCAN+U", "program": "dft", "energy_above_hull_meV_per_atom": 0, "magnetic_order": "antiferromagnetic"}, "notes_on_the_results": {"notes": ["It isn't an altermagnet, since a translation takes one spin's atoms to the other's, which makes the two spins' bands the same at every k-point. None of the orders that were searched is one.", "The remaining notes are on the crystal's structure and ground state.", "The crystal's relaxation began in space group P-1 with 22 atoms in the primitive cell, and didn't keep that symmetry.", "Learned potentials relaxed some other structures of this formula and put them higher, and DFT didn't calculate them, so one may still be lower."]}}